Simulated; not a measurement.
{"formula": "FeAlTeO6", "space_group": "P-31c", "property": "dielectric response", "method": {"name": "r²SCAN+U (U = 2.5 eV on Fe) finite displacements for the vibrations and the Born charges, by forces and Berry phases, and HSE06 perturbation theory for the electronic permittivity, at 0 K, in its magnetic order", "program": "dft", "known_error": "In our tests of this method on magnetic insulators in which HSE06 gave a value, most of them with a U, the electronic permittivity was typically 5% from the measured one (12 crystals, whose mean errors reached 10%), and the static one typically 7% (15, many measured at room temperature, whose mean errors reached 21%)."}, "notes": ["Perturbation theory here doesn't take r²SCAN with spin, so the electronic permittivity is HSE06's, on the same structure.", "The indices and the reflectance, at normal incidence, hold well below the gap and above the vibrations, and the polarisability is by Clausius and Mossotti's relation. A single permittivity is a mean over directions, and the single index and the reflectance follow from the mean electronic permittivity. The principal indices are listed lowest first, and the birefringence is their spread.", "Tensors have x along a and y in the plane of a and b, and a Born tensor is that of the atom at its site's listed position, with a row for each direction of the field.", "The listed frequencies are harmonic, at Γ and transverse, with each degenerate set given once. Stability away from Γ wasn't calculated.", "The values leave out spin–orbit coupling.", "The remaining notes are on the crystal's structure and ground state.", "In our tests on oxides, the gap in r²SCAN with a U missed measured ones by 0.5 eV on average, and was about as often too wide as too narrow.", "r²SCAN+U can choose the wrong magnetic order, or give one to a crystal that really has none."], "values": {"static_permittivity": 15.3, "electronic_permittivity": 4.29, "ionic_permittivity": 11.1, "refractive_index": 2.07, "principal_refractive_indices": [2.058, 2.076, 2.076], "birefringence": 0.018, "reflectance_below_the_gap": 0.121, "electronic_polarisability_Å3_per_formula_unit": 11.5, "static_permittivity_tensor": [[14.7, 0, 0], [0, 14.7, 0], [0, 0, 16.6]], "electronic_permittivity_tensor": [[4.31, 0, 0], [0, 4.31, 0], [0, 0, 4.24]], "born_charges_e": [{"site": "Fe", "mean": 4.15, "tensor": [[4.01, -0.54, 0], [0.54, 4.01, 0], [0, 0, 4.44]]}, {"site": "Al", "mean": 3.12, "tensor": [[3.4, 0, 0], [0, 3.4, 0], [0, 0, 2.56]]}, {"site": "Te", "mean": 5.49, "tensor": [[5.58, 0, 0], [0, 5.58, 0], [0, 0, 5.31]]}, {"site": "O", "mean": -2.13, "tensor": [[-2.24, 0.18, 0.51], [0.25, -2.08, -0.68], [0.66, -0.7, -2.05]]}], "infrared_active_frequencies_cm-1": [191, 220, 226, 226, 270, 359, 367, 431, 481, 524, 550, 610, 631, 697], "permittivity_that_each_adds": [0.14, 2.86, 0.02, 2.96, 0.16, 0.15, 1.35, 0.3, 0.28, 0.8, 1.62, 0.01, 0.27, 0.12], "other_optical_frequencies_cm-1": [127, 167, 241, 281, 331, 393, 406, 419, 436, 464, 479, 567, 576, 597, 614, 629, 677, 717, 725, 777], "highest_polar_longitudinal_frequency_cm-1": 793}, "structure": {"cell": {"a": 4.926, "c": 8.771}, "sites": [["Fe", "2b", 0, 0, 0], ["Al", "2c", "1/3", "2/3", 0.25], ["Te", "2d", "2/3", "1/3", 0.25], ["O", "12i", 0.0036, 0.3493, 0.1323]], "relaxed_in": "r²SCAN+U (U = 2.5 eV on Fe)", "starting_structure": "a calculated one from the Alexandria database"}, "ground_state": {"method": "r²SCAN+U", "program": "dft", "energy_above_hull_meV_per_atom": 70, "magnetic_order": "antiferromagnetic"}, "notes_on_the_results": {"notes": ["Of the 11.1 that the ions add to the mean permittivity, 2.96 comes from the vibration at 226 cm⁻¹ (kinetic energy 81% Fe), 2.86 from that at 220 cm⁻¹ (63% Fe and 32% O) and 1.62 from that at 550 cm⁻¹ (72% O and 25% Al). The lowest vibration that adds 0.1 or more is at 191 cm⁻¹ (93% Fe), and adds 0.14. The polar vibrations' mean frequency, weighted by what each adds and taken over inverse squares, is 274 cm⁻¹.", "The lowest optical vibration's kinetic energy is 56% Te, 33% O and 11% Al, and the highest one's 76% O, 13% Te and 11% Al.", "The structure's symmetry forbids piezoelectricity.", "For comparison, the crystal was relaxed again and calculated wholly in PBEsol, with a U of 3.5 eV on Fe. Its volume there is 0.4% larger. Its gap on the k-mesh is then 1.84 eV. That gives a mean electronic permittivity of 5.43 and a static one of 18.0, with the lowest vibration at 124 cm⁻¹. That relaxation, and any run in PBEsol with phonons or Berry phases, count in this record's times, but not in its values."]}, "run_times": {"this_property": ["r²SCAN+U finite-difference Γ-point phonons with their ground state (18 atoms, 75 k-points, spin-polarised): 3.4 min on 16 vCPUs (Intel Xeon).", "r²SCAN+U single point with Berry-phase polarisation, 10 runs (18 atoms, 144 k-points, spin-polarised): 9 to 54 s each on 16 vCPUs (Intel Xeon), summing to 5.1 min.", "HSE06 single point (18 atoms, 32 k-points, spin-polarised): 52 s on 16 vCPUs (Intel Xeon).", "HSE06 DFPT permittivity and Born charges with their ground state (18 atoms, 32 k-points, further k-points of its own for the field's response, spin-polarised): 3.3 min on 32 vCPUs (Intel Xeon).", "PBEsol+U single point (18 atoms, 75 k-points, spin-polarised): 10 s on 4 vCPUs (Intel Xeon).", "PBEsol+U single point (18 atoms, 320 k-points, spin-polarised): 14 s on 16 vCPUs (Intel Xeon).", "PBEsol+U relaxation (18 atoms, 75 k-points, spin-polarised, 6 steps): 11 s on 16 vCPUs (Intel Xeon).", "PBEsol+U single point with band energies, 2 runs (18 atoms, 320 k-points, spin-polarised): 10 s (bands at 101 k-points) and 32 s (bands at 94 k-points) on 16 vCPUs.", "PBEsol+U DFPT Γ-point phonons, permittivity and Born charges with their ground state (18 atoms, 75 k-points, further k-points of its own for the field's response, spin-polarised): 98 s on 16 vCPUs (Intel Xeon).", "Together these used 5.0 vCPU-hours."]}}